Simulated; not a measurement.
{"series": "The size of C on a site of Si in metals", "what_changes": "the host", "about": "These values are gathered from the members' own records, and the series may have further members that aren't given here. A pair of members is compared in the methods that have both. The methods disagree on it if two put it in opposite orders, each by more than any stated margin, and it's otherwise too close to tell if one is within that margin. Signs are counted likewise. A percentage is null where the mean size is within the margin. Agreement between methods doesn't show that they're right.", "quantities": [{"quantity": "the relaxation volume, in Å³", "methods_and_checks": ["Plane-wave PAW DFT, from supercells' stresses, with each method on its own lattice. On about 4×4×4 k-points the main method (PBEsol, or RPBE in Fe, Co and Ni) missed 63 measured volumes of solutes and vacancies in elemental metals by just over 25% of their mean size on average, with every clear sign right, which narrowly fails a mark that was set beforehand. It was worst in iron and for both vacancies that were checked, whose contractions came out about twice the measured ones. No compound was checked. The series' departures from straight lines depend on the k-mesh, and are unsure."], "members": [{"member": "B20 CoSi", "PBEsol": -3.5, "r²SCAN": -1.9, "RPBE": -2.4}, {"member": "C54 TiSi2", "PBEsol": -7.2, "r²SCAN": -6.4, "RPBE": -6.9}, {"member": "fluorite-type CoSi2", "PBEsol": -6.6, "r²SCAN": -6.5, "RPBE": -6.6}, {"member": "fluorite-type NiSi2", "PBEsol": -7.9, "r²SCAN": -7.5, "RPBE": -8.1}, {"member": "orthorhombic NiSi", "PBEsol": -5.4, "r²SCAN": -5.2, "RPBE": -5.4}], "agreement": {"margin": 0.7, "all methods": {"on_each_member's_sign": {"agree": 5, "disagree": 0}, "on_each_pair's_order": {"agree": 8, "disagree": 0, "too_close_to_tell": 2}}, "r²SCAN against PBEsol": {"on_each_member's_sign": {"agree": 5, "disagree": 0}, "on_each_pair's_order": {"agree": 8, "disagree": 0, "too_close_to_tell": 2}, "mean_difference": 0.62, "mean_absolute_difference_as_percent_of_the_mean_size": 10.1, "mean_absolute_difference_in_changes_between_members_as_percent_of_their_mean_size": 34.0}, "RPBE against PBEsol": {"on_each_member's_sign": {"agree": 5, "disagree": 0}, "on_each_pair's_order": {"agree": 8, "disagree": 0, "too_close_to_tell": 2}, "mean_difference": 0.24, "mean_absolute_difference_as_percent_of_the_mean_size": 5.2, "mean_absolute_difference_in_changes_between_members_as_percent_of_their_mean_size": 27.4}}}]}